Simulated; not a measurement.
{"formula": "Ti4VCo5", "space_group": "P4/mmm", "property": "magnetic moments under pressure", "method": {"name": "r²SCAN, from cells of slightly less and more volume with the shape and atoms relaxed, at 0 K", "program": "dft", "known_error": "In our tests of r²SCAN on three strongly magnetic metals, the net moment's fall with pressure was within 12% of the measured one in two of them, but three times too small in YFe₂, and in 29 crystals whose d ln m/d ln V was 1 or more, another meta-GGA found no magnetic order in half, and typically differed by a factor of two in the rest."}, "notes": ["The remaining notes are on the crystal's structure and ground state.", "r²SCAN puts the magnetic metals Cr, Fe and Co too low in energy beside many of their compounds, so one that has been made can seem unstable, most of all where that element is among its competing phases.", "r²SCAN can give a metal moments that are too large, or that the real one lacks, and can choose the wrong order."], "values": {"log_moment_slope_with_log_volume": 1.69, "hydrostatic_bulk_modulus_GPa": 169}, "structure": {"cell": {"a": 2.974, "c": 14.784}, "sites": [["Ti", "2g", 0, 0, 0.1951], ["Ti", "2g", 0, 0, 0.3984], ["V", "1a", 0, 0, 0], ["Co", "1d", 0.5, 0.5, 0.5], ["Co", "2h", 0.5, 0.5, 0.0967], ["Co", "2h", 0.5, 0.5, 0.2974]], "relaxed_in": "r²SCAN", "starting_structure": "a calculated one from the Alexandria database"}, "ground_state": {"method": "r²SCAN", "program": "dft", "energy_above_hull_meV_per_atom": 3, "magnetic_order": "ferromagnetic"}, "notes_on_the_results": {"notes": ["With 2% less and more volume (steps of 0.02 in ln V), and the shape and atoms relaxed, in the same magnetic order, the pressure changes by +3.52 and −3.24 GPa, which is a bulk modulus of 169 GPa. Each 1% of volume changes a by 0.33% and c by 0.33%.", "The integral of the spin density's size, which is 1.02 μB per atom, changes by −3.41% when squeezed and by +3.36% when stretched, so d ln m/d ln V is 1.69. The net moment changes by −0.012 and +0.013 μB per formula unit."]}, "run_times": {"this_property": ["r²SCAN relaxation in a fixed cell, 5 runs (10 atoms, 676 k-points, spin-polarised): from 11 s (2 steps) to 39 s (3 steps) on 16 vCPUs, summing to 2.4 min."]}}